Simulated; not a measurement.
{"formula": "Pr3Co3Ga", "space_group": "Cmcm", "property": "altermagnetism and spin splitting", "method": {"name": "r²SCAN", "program": "our DFT code", "known_error": "Its classing of a given order agreed with a second analysis for all 137 antiferromagnets in our tests, so it is as sure as the calculated order and structure."}, "notes": ["These values belong to the calculated collinear order, which may well not be the real one, and another order would have others.", "The class leaves out the moments of the 4f electrons that are held in the core, and so holds only while those have no order of their own.", "The remaining notes are on the crystal's structure and ground state.", "Pr is calculated as trivalent, with its 4f electrons held in the core, so their moment and levels are left out. Its PAW file is pslibrary's, regenerated with an added f projector that was set by agreement with VASP.", "r²SCAN puts the magnetic metals Cr, Fe and Co too low in energy beside many of their compounds, so one that has been made can seem unstable, most of all where that element is among its competing phases.", "r²SCAN can give a metal moments that are too large, or that the real one lacks, and can choose the wrong order."], "caution": "The crystal's structure or ground state is in some doubt; see the notes after the results.", "structure": {"cell": {"a": 4.327, "b": 10.853, "c": 12.731}, "sites": [["Pr", "4c", 0, -0.024, 0.25], ["Pr", "8f", 0, 0.2649, 0.1069], ["Co", "4c", 0, 0.6517, 0.25], ["Co", "8f", 0, 0.4382, 0.5847], ["Ga", "4a", 0, 0, 0]], "relaxed_in": "r²SCAN", "starting_structure": "a calculated one from the Materials Project"}, "values": {"is_altermagnet_without_4f_moments": false, "largest_spin_moment_within_a_sphere_without_4f_moments_μB": 1.55, "best_other_order_less_best_altermagnet_meV_per_magnetic_atom": -112}, "ground_state": {"method": "r²SCAN", "program": "our DFT code", "energy_above_hull_meV_per_atom": 79, "magnetic_order_without_4f_moments": "antiferromagnetic"}, "notes_on_the_results": {"notes": ["In the calculated order, spins are parallel out to 5.02 Å, and opposed in all of the Co2–Co2 pairs at 5.10 Å and in all of the Co1–Co2 pairs at 5.38 Å. An element's sites are numbered as they come in the structure. The real crystal's pattern can be another.", "It isn't an altermagnet, since a translation takes one spin's atoms to the other's, which makes the two spins' bands the same at every k-point. Of the orders that were searched, the best altermagnet lies 112 meV per Co higher. That compares the best order of each sort on the structure and k-points of the search's rougher runs, and so leaves out what each gains by relaxing.", "The remaining notes are on the crystal's structure and ground state.", "The crystal's relaxation moved far from the starting structure."]}}